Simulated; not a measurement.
{"formula": "Sn6Te5S", "space_group": "C2/m", "property": "orbital make-up of the electronic states", "method": {"name": "r²SCAN+rVV10, with Löwdin's projections of the states", "program": "our DFT code", "known_error": "In our tests on 61 crystals, our DFT code and VASP agreed within 0.05 eV on a centre and 1 point on a share nine times in ten, but another choice of orbitals often changes a share by 10 to 60% of itself, and typically moves a centre by 0.1 eV, or by 0.3 for an early metal's d and 0.7 for a metal's p."}, "notes": ["Our DFT code projects the states on free atoms' orbitals, made orthogonal by Löwdin's method, and our own script averages over energy, so counts and shares are approximate.", "A shell's centre is the mean energy of the middle 80% of its filled states, over all its element's atoms, and its marks are the means around their 10% and 90% points. Its count includes its share of the bonds, so a formally empty shell has one too.", "Energies are from the Fermi level, and states are counted down to −17 eV. A shell may have gaps between its marks, so its centre is a mean and needn't be a level. Weight in a distant band can pull a mark far out, and the centre too.", "Densities of states are of both spins, and are converged to about 5%, except beside narrow peaks and in dips. Those at the Fermi level are averaged over about 0.1 eV, so beside a steep edge they take in its tail.", "The rest of the states lies in shells that aren't named, such as most elements' outer s, or in no orbital, as between the atoms.", "These states are calculated without spin–orbit coupling, which would split Sn 5p and Te 5p."], "caution": "The crystal's structure or ground state is in some doubt; see the notes after the results.", "structure": {"cell": {"a": 7.634, "b": 13.263, "c": 7.646, "beta": 109.66}, "sites": [["Sn", "4i", 0.2651, 0, 0.7413], ["Sn", "8j", 0.2385, 0.3415, 0.7405], ["Te", "2a", 0, 0, 0], ["Te", "4g", 0, 0.3251, 0], ["Te", "4h", 0, 0.1648, 0.5], ["S", "2d", 0, 0.5, 0.5]], "relaxed_in": "r²SCAN+rVV10", "starting_structure": "a calculated one from the Alexandria database"}, "values": {"filled_shells": {"Sn 5s": {"electrons_per_atom": 1.9, "centre_eV": -6.7, "lower_mark_eV": -9.7, "upper_mark_eV": -1.5}, "Sn 5p": {"electrons_per_atom": 1.9, "centre_eV": null, "lower_mark_eV": null, "upper_mark_eV": -1.7}, "Te 5s": {"electrons_per_atom": 1.8, "centre_eV": -11.9, "lower_mark_eV": -12.8, "upper_mark_eV": -7.9}, "Te 5p": {"electrons_per_atom": 4.3, "centre_eV": -3.42, "lower_mark_eV": -7.0, "upper_mark_eV": -1.3}, "S 3p": {"electrons_per_atom": 4.6, "centre_eV": -3.82, "lower_mark_eV": -6.8, "upper_mark_eV": -1.8}}, "states_at_the_fermi_level_per_eV_per_atom": 0.006, "mean_states_per_eV_per_atom_in_ranges_from_the_fermi_level": {"−1.5 to 0 eV": 0.31, "−0.3 to 0 eV": 0.003, "0 to 0.3 eV": 0.082, "0 to 1.5 eV": 0.53}, "shares_at_the_fermi_level_percent": {"Sn 5p": 68, "Te 5s": 11, "Te 5p": 8, "Sn 5s": 4, "S 3p": 1, "the rest": 9}, "states_at_the_fermi_level_per_eV_per_atom_of_its_element": {"Sn 5s": 0.0, "Sn 5p": 0.008, "Te 5s": 0.002, "Te 5p": 0.001, "S 3p": 0.001}}, "ground_state": {"method": "r²SCAN+rVV10", "program": "our DFT code", "energy_above_hull_meV_per_atom": 37, "magnetic_order": "none"}, "notes_on_the_results": {"notes": ["Part of Sn 5p lies far down, among the s bands, which pull its lower mark down to −11.5 eV, and can pull its centre too, which comes out at −4.43 eV, so neither is given as a value.", "Within 1.5 eV of the Fermi level the density of states, per eV and atom and averaged over about 0.1 eV, is highest (0.81) at +0.85 eV. Unaveraged, it is under 0.002, as in a gap or a very light band, from about −0.23 to +0.03 eV.", "The remaining notes are on the crystal's structure and ground state.", "The ground state's bands, in r²SCAN+rVV10, touch or overlap only slightly, and that functional can close a real gap."]}, "run_times": {"this_property": ["Our DFT code, r²SCAN+rVV10 single point with density of states (12 atoms, 180 k-points, 1,089-point k-mesh for the density of states): 64 s on 16 vCPUs (AMD EPYC)."]}}